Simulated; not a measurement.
{"formula": "Ti2Ta3Si4", "space_group": "P2_1/c", "property": "optical response and colour of a metal", "method": {"name": "r²SCAN", "program": "dft", "known_error": "In our tests on 21 metals, its reflectance near 633 nm missed the measured one by 4 percentage points in the median, but by 19 to 28 in copper, TiN and AuAl₂, and in an earlier test by 38 in VN."}, "notes": ["The spectrum is that of independent particles, without local fields or spin–orbit coupling. The free electrons' damping isn't calculated, but taken as 0.1 eV. The transitions between bands are smeared by 0.1 eV, and their lifetimes, which would smooth peaks and dips, are left out.", "A reflectance is a flat surface's at normal incidence, and the colour is that of its mirror reflection in daylight. They and ε are means over polarisations. The film is free-standing and has that mean ε, and the sunlight is AM1.5G. The sphere is far smaller than the wavelength, and a value for a range is a mean over photon energy.", "The lowest plasmon is taken as the first energy at which ε₁ rises through zero with an ε₂ under 2, or under 5 if that zero is sharp. The strongest peak of energy loss can lie far higher. Over 8 eV ε₁ often grazes zero, so the plasmon can be many eV wide, and another zero could have counted. Its energy hasn't been tested against measurement."], "structure": {"cell": {"a": 6.729, "b": 6.756, "c": 6.54, "beta": 109.35}, "sites": [["Ti", "4e", 0.3159, 0.1702, 0.4431], ["Ta", "2a", 0, 0, 0], ["Ta", "4e", 0.2491, 0.6816, 0.2555], ["Si", "4e", 0.0218, 0.1283, 0.631], ["Si", "4e", 0.4252, 0.5278, 0.649]], "relaxed_in": "r²SCAN", "starting_structure": "a guess, made by putting other elements into a known structure and scaling its cell"}, "values": {"unscreened_plasma_energy_of_free_electrons_eV": 3.13, "least_unscreened_plasma_energy_over_polarisations_eV": 2.98, "polarisation_of_plasmon_and_onset": "none, as they are those of the mean ε", "lowest_plasmon_eV": 19.89, "interband_onset_eV": null, "reflectance_percent": {"450 nm": 47, "550 nm": 49, "633 nm": 52, "650 nm": 53}, "permittivity_at_633_nm": {"ε1": 0.99, "ε2": 19}, "interband_ε2": {"0.5 eV": 76, "0.75 eV": 49, "1 eV": 37, "1.25 eV": 29, "1.5 eV": 25, "2 eV": 19, "3 eV": 14, "5 eV": 11}, "colour_CIELAB": {"L*": 76, "a*": 1, "b*": 3, "C*": 3}, "sunlight_absorbed_by_an_opaque_piece_percent": 44, "daylight_through_a_10_nm_film_percent": 25, "width_of_hyperbolic_range_eV": 0.0, "absorption_of_a_small_sphere_in_water_um2_per_um3": {"400 to 700 nm": 15, "700 to 1350 nm": 5.3}, "mean_interband_ε2_from_800_to_2500_nm": 40}, "ground_state": {"method": "r²SCAN", "program": "dft", "energy_above_hull_meV_per_atom": 23, "magnetic_order": "none"}, "notes_on_the_results": {"notes": ["The free electrons' plasma energy is 3.13 eV (3.2 along b, 3.2 at 25° from c and 3.0 at 45° from a). The mean ε₁ first rises through zero at 1.65 eV, but with an ε₂ of 23 that is too damped to count as a plasmon. The lowest zero that is sharp, or has little loss, is the plasmon at 19.89 eV.", "The mean ε₂ of the transitions between bands is already over 1 at 0.3 eV, the lowest energy that is looked at, so no onset is given. A clear window, in which it stays under 1 just above the plasmon, is looked for only where the plasmon lies under 5 eV.", "At 633 nm, depending on the polarisation, the reflectance runs from 51 to 53%, a contrast of 3 points by the unrounded values.", "The absorption of a small sphere of it in water has no strong, clear peak between 0.5 and 5 eV, but rises to 38 μm² per μm³ by 5 eV. The sphere's plasmon needs ε₁ near −3.5 and a small ε₂.", "From 5.94 eV to 6.93 eV, ε₁ is negative for one polarisation and positive for another, and that is the widest of several such stretches. But to count as hyperbolic it has to be larger in size than ε₂ in both, and no such range is 0.05 eV wide. Within that stretch it comes nearest at 6.11 eV, where ε is −0.98 + 12i along b and 0.91 + 11i along c."]}, "run_times": {"this_property": ["r²SCAN single point with independent-particle optics (18 atoms, 240 k-points, 120-point k-mesh for the optics, 216 bands, k·p interpolation between the k-points): 84 s on 16 vCPUs (Intel Xeon)."]}}